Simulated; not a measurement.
{"formula": "LaBiSe3", "space_group": "Cmcm", "property": "effective masses", "method": {"name": "r²SCAN+rVV10 without spin–orbit coupling or phonons, as the bare bands' conductivity masses, averaged over each edge's carriers at 300 K", "program": "The DFT code and BoltzTraP2 26.3.1", "known_error": "In our tests on two lead chalcogenides, of whose gaps spin–orbit coupling takes much, masses without it were about four times the measured ones or more."}, "notes": ["A carrier's mass is the harmonic mean over directions.", "The distance to the next band is the least at one k-point, among the states within 0.1 eV of the edge.", "Coordinates of k are in the reciprocal axes of the conventional cell.", "The remaining notes are on the crystal's structure and ground state.", "The ground state's two gaps alone don't show whether spin–orbit coupling has inverted the bands.", "Without spin–orbit coupling, the gap in r²SCAN+rVV10 of a compound of Pb, Bi or Po can be far wider than the real one, as it is in PbTe and Bi₂Te₃.", "With spin–orbit coupling a gap in r²SCAN+rVV10 is usually too narrow, unless the bands are inverted, so it needn't be nearer the real one than the gap without."], "caution": "Some of these results are doubtful; see the notes after them.", "structure": {"cell": {"a": 4.148, "b": 13.474, "c": 10.15}, "sites": [["La", "4c", 0, 0.2486, 0.25], ["Bi", "4a", 0, 0, 0], ["Se", "4c", 0, 0.9067, 0.25], ["Se", "8f", 0, 0.3501, 0.5578]], "relaxed_in": "r²SCAN+rVV10", "starting_structure": "a calculated one, made by putting other elements into a structure from the Materials Project or the Crystallography Open Database and relaxing it with the learned potential PET-OMat"}, "values": {"electron_mass_mₑ": 0.67, "electron_masses_by_direction_mₑ": {"along a": 0.38, "along b": 0.68, "along c": 2.9}, "electron_density_of_states_mass_mₑ": 1.2, "effective_density_of_conduction_states_at_300_K_per_cm3": 3.3e+19, "conduction_bottom_at": "near k = (0, 1, 0.33)", "distance_to_the_next_conduction_band_eV": 0.0, "hole_mass_mₑ": 0.28, "hole_masses_by_direction_mₑ": {"along c": 0.22, "along a": 0.27, "along b": 0.38}, "hole_density_of_states_mass_mₑ": 0.26, "effective_density_of_valence_states_at_300_K_per_cm3": 3.3e+18, "valence_top_at": "zone-boundary point k = (0, 1, 0)", "distance_to_the_next_valence_band_eV": 0.7}, "ground_state": {"method": "r²SCAN+rVV10", "program": "dft", "energy_above_hull_meV_per_atom": 28, "magnetic_order": "none"}, "notes_on_the_results": {"notes": ["Spin–orbit coupling, which is left out, takes much of HSE06's gap, so the real masses may be far from these, and even several times lighter.", "The remaining notes are on the crystal's structure and ground state.", "Another structure of this formula, one from Alexandria in space group Pnma, lies 6 meV per atom below the crystal."]}, "run_times": {"this_property": ["r²SCAN+rVV10 single point with band energies, 6 runs (10 atoms, 48 k-points): from 7 s (bands at 48 k-points) to 25 s (bands at 320 k-points) on 16 vCPUs (Intel Xeon), summing to 1.9 min.", "r²SCAN+rVV10 single point with band energies (10 atoms, 48 k-points, bands at 1 k-point): 24 s on 4 vCPUs (Intel Xeon).", "BoltzTraP2, band interpolation and Boltzmann transport (10 atoms, 6 bands, 607 irreducible k-points): 15 s on 4 vCPUs (Intel Xeon).", "Together these used 33 vCPU-minutes."]}}